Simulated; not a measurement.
{"property": "capture of carriers at a defect's level", "host": "monoclinic HfO₂", "formula": "HfO2", "space_group": "P2_1/c", "defect": "C on a site of O next to Sr on a site of Hf", "symbol": "C_O–Sr_Hf", "level": "(0/-1)", "lies_on": "site 2 of O's 2 kinds (3 Hf at a mean 2.08 Å in the crystal)", "method": "Every value is calculated by DFT, and not measured, in our plane-wave PAW DFT code. Each is under its method's name: the screened hybrid HSE06; DD-r²SCAN, which is r²SCAN with a share of 1/ε∞ = 0.22 of unscreened exact exchange; the middle-range hybrid HISS; or plain r²SCAN, whose gap is too narrow. The cell has 144 sites, on r²SCAN's lattice, with one mean-value k-point and smooth cutoffs centred on 510 eV (HSE06 and HISS) and 540 eV (DD-r²SCAN and r²SCAN). Each charge's start came from a search of many sites, shapes and spins in r²SCAN and HSE06, on an earlier build. HSE06 relaxed those starts. To find two states that a downhill path joins, one charge's structure is then given the other charge and relaxed. Each method relaxed both states at those spins, and followed each along the line through the minima, with closed shells kept unpolarised. Lower electronic states were searched for at both minima's structures, and not at the other points. The points take a looser SCF tolerance than the default, which moved a test's energy by under 0.2 meV. Where the carrier leaves its orbital on the defect, the difference of the two curves is extended as a straight line. Levels have Kumagai and Oba's correction (Phys. Rev. B 89, 195205), and count from that method's own band edges. The ions beyond the cell are added, as a second vibration that a point charge displaces, to the relaxation energies, Huang–Rhys factors, light, barriers and cross-sections. Cross-sections follow Alkauskas, Yan and Van de Walle (Phys. Rev. B 90, 075202), on each method's anharmonic curves. All take HSE06's electron–phonon coupling with the bands within 26 meV of the edge, uncorrected for the cell's charge, and a point charge's Sommerfeld factor at HSE06's harmonic mean mass. That analysis is by our own code. There is no spin–orbit coupling, dispersion term, vibrational entropy or narrowing of the gap by vibrations.", "lab_check": {"result": "This kind missed most of the marks that were set before it was compared with measurements. Only its levels passed. The figures are HSE06's, mostly for Si, Ge and GaN, and no gate oxide or silicon nitride was checked.", "levels": "Passed in HSE06 and DD-r²SCAN, and missed in the other two. 55 of 57 were found, and missed by 0.13 eV on average (10% of the gap), and by up to 0.67. DD-r²SCAN's missed by 0.13, HISS's by 0.18 and r²SCAN's by 0.28. Differences within a host missed by 0.14 eV, which is 90% of their mean size, though those over 0.2 eV had the right sign in 93% of pairs. The only three in oxides (Ga₂O₃ and ZnO) were all about 0.4 eV too shallow (34 to 71% of their depth). HSE06's gaps of GaN and AlN are 8% too narrow, and the other hybrids' 5 to 16% too wide. Oxides' gaps may be further off.", "relaxation_energies": "Missed. 20 were too large by 0.17 eV on average (53% of the measured mean), as an offset and not a factor, and the other hybrids' were larger still. In GaN about 0.07 eV of that comes from how the measured ones are defined. Changes within a host were good to 28%, and those over 0.1 eV had the right sign in 96% of pairs. Ten phonon energies were 37% too low, largely as they leave out the ions beyond the cell.", "light": "Missed. All 16 energies were too low, by 0.45 eV on average (17%; DD-r²SCAN's missed by 12% and HISS's by 11%) and by up to 1.3 in ZnO, though changes over 0.2 eV within a host all had the right sign. Ten widths in GaN were within 11% on average, but their order was unreliable.", "cross_sections": "Missed badly. 30 of 44 got a value. The 16 that release under three times their relaxation energy were off by a median factor of 10, and by up to 10⁵. The other 14 were off by a median factor of about 6,000, and by up to 10¹⁰ or more, nearly all too low, as were all 7 at attractive centres.", "barriers": "Missed. The cross-sections' own had a value for only 11, which missed by 0.02 eV on average, or as much as their size. Of the 16 classical barriers on the curves, 8 were under 0.1 eV, and the rest were 0.12 to 2.3 eV. So a high barrier or a small cross-section here doesn't show that the real capture is slow."}, "known_error": "A random sample, of 69 levels of 25 defects, was repeated in HSE06 in a cell about twice as large, at one k-point. In gaps over 2 eV the levels moved by 0.3% of the gap on average, the relaxation energies by 1.5% of their mean and the barriers by 5% of theirs. In narrower gaps those were 1.3%, 7% and 27%, the last mostly in a few cases. Cross-sections typically moved under twofold, but at worst by over 10⁵ (in Ge). By the later, fuller set of those repeats, about one in nine distances between the minima, and one in seven Huang–Rhys factors, moved by 10% or more. Searching 26 crossings in all coordinates changed their barriers by about 20% of their mean, and lowered 5 by over 0.1 eV. In a small cell, VASP's HSE06 repeated 172 sums of the two relaxation energies to 0.3% of their mean in the wider gaps, and to 0.5% in the narrower. In one more it ended in another electronic state, and was 55% higher. A barrier that rests on an extended curve is rough. Searching 61 defects again, with three times the random moves, found a lower state at 7 of their 183 stable charges (4%).", "definitions": "Q is the mass-weighted distance along the straight line from the higher charge's minimum (x = 0) to the lower's (x = 1). A charge's relaxation energy is its energy at the other's structure above its own minimum. Its phonon energy is from the cell's curvature along Q about that minimum, and its Huang–Rhys factor counts the phonons in its relaxation. A barrier on the curves is the least classical energy at which the two states meet, with the carrier at its band's edge. Tunnelling or a crossing off the line can make a real activation energy far lower, and a repulsive centre's field adds to it. Marcus's is (released − λ)²/4λ, for the mean relaxation energy λ, where the two are within twofold. A capture is inverted if it releases more than the final charge's relaxation energy. Light's energies are vertical ones, between the level and that band's edge. They're given where they lie in the gap and both charges keep the carrier on the defect, and don't show that it glows. A width is at half height, for a Gaussian. It takes one vibration along the line for all those in the cell, and so is narrower than they would give wherever soft and stiff ones both take part. A cross-section is for direct capture by many phonons alone, into one final structure, and is the coefficient over √(3kT/m), with the density-of-states mass. It leaves out capture through excited or hydrogen-like states, other vibrations, Auger capture and light, so a real one can be far larger. The carrier is taken to be in its band, though many oxides trap holes by themselves. A host's atom between the sites, with an empty site beside it, has sometimes just swung aside by about 1 Å, with its bonds whole. A small v is a vacancy.", "notes_with_values_in_HSE06_unless_they_name_another_method": ["In this host HSE06 traps a hole with no defect, about 0.11 eV from its band's edge. So a defect binds one only by as much as its level is deeper than that.", "Some of these results are doubtful; see the notes after them."], "band_gap_eV": {"HSE06": 5.72, "DD-r²SCAN": 6.58, "HISS": 6.58, "r²SCAN": 4.59}, "level_above_valence_band_eV": {"HSE06": 3.16, "DD-r²SCAN": 3.48, "HISS": 3.7, "r²SCAN": 2.3}, "distance_between_the_minima_u½Å": {"HSE06": 2.71, "DD-r²SCAN": 2.69, "HISS": 2.67, "r²SCAN": 2.7}, "longest_move_of_an_atom_Å": {"HSE06": 0.18, "DD-r²SCAN": 0.18, "HISS": 0.17, "r²SCAN": 0.19}, "part_of_each_relaxation_energy_from_ions_beyond_the_cell_eV": 0.28, "states": [{"charge": 0, "net_spin_μB": 0, "structure_in_HSE06": "One Sr lies on a 7-fold site of Hf, with 6 O at 2.27 to 2.48 Å. One C lies 0.89 Å from a 3-fold site of O, with 1 O at 1.33 Å and 2 Hf at 2.20 to 2.30 Å. Those two atoms are 2.97 Å apart.", "relaxation_energy_eV": {"HSE06": 1.25, "DD-r²SCAN": 1.3, "HISS": 1.35, "r²SCAN": 1.17}, "phonon_energy_meV": {"HSE06": 34, "DD-r²SCAN": 35, "HISS": 36, "r²SCAN": 33}, "Huang_Rhys_factor": {"HSE06": 32.0, "DD-r²SCAN": 32.0, "HISS": 33.0, "r²SCAN": 30.0}}, {"charge": -1, "net_spin_μB": 1, "structure_in_HSE06": "One Sr lies on a 7-fold site of Hf, with 6 O at 2.27 to 2.48 Å and 1 C at 2.86 Å. One C lies 0.85 Å from a 3-fold site of O, with 1 O at 1.46 Å and 2 Hf at 2.15 to 2.24 Å. Those two atoms are 2.86 Å apart.", "relaxation_energy_eV": {"HSE06": 1.24, "DD-r²SCAN": 1.28, "HISS": 1.32, "r²SCAN": 1.18}, "phonon_energy_meV": {"HSE06": 32, "DD-r²SCAN": 33, "HISS": 34, "r²SCAN": 32}, "Huang_Rhys_factor": {"HSE06": 33.0, "DD-r²SCAN": 33.0, "HISS": 34.0, "r²SCAN": 32.0}}], "electron_capture": {"reaction": "C_O–Sr_Hf(0) + e⁻ → C_O–Sr_Hf(-1)", "centre": "neutral", "energy_released_eV": {"HSE06": 2.56, "DD-r²SCAN": 3.1, "HISS": 2.87, "r²SCAN": 2.28}, "Marcus's_barrier_eV": {"HSE06": 0.35, "DD-r²SCAN": 0.63, "HISS": 0.45, "r²SCAN": 0.26}, "emitted_light_eV": {"HSE06": 1.33, "DD-r²SCAN": 1.82, "HISS": 1.56, "r²SCAN": 1.1}, "its_width_at_0_K_eV": {"HSE06": 0.55, "DD-r²SCAN": 0.56, "HISS": 0.57, "r²SCAN": 0.53}, "absorbed_light_that_frees_the_carrier_eV": {"HSE06": 3.82, "DD-r²SCAN": 4.4, "HISS": 4.22, "r²SCAN": 3.45}, "doubts_on_the_cross_section": "With the coupling at C_O–Sr_Hf(0) instead, HSE06 gives 1.7e-22 cm².", "direct_multiphonon_cross_section_at_300_K_cm²": {"HSE06": 5.9e-20, "DD-r²SCAN": 7.3e-23, "HISS": 4.7e-21, "r²SCAN": 6.8e-19}, "its_range_among_the_hybrids_in_decades": 2.9, "in_HSE06": {"coupling_eV_per_u½Å": 0.0054, "coupling_taken_at": "C_O–Sr_Hf(-1)", "Sommerfeld_factor_at_300_K": 1.0, "coefficient_at_300_K_cm³_per_s": 5.5e-13, "cross_section_cm²": {"150 K": 1.3e-20, "450 K": 2.7e-19}, "its_activation_energy_near_300_K_eV": 0.09}}, "hole_capture": {"reaction": "C_O–Sr_Hf(-1) + h⁺ → C_O–Sr_Hf(0)", "centre": "attractive", "energy_released_eV": {"HSE06": 3.16, "DD-r²SCAN": 3.48, "HISS": 3.7, "r²SCAN": 2.3}, "Marcus's_barrier_eV": {"HSE06": 0.73, "DD-r²SCAN": 0.93, "HISS": 1.06, "r²SCAN": 0.27}, "emitted_light_eV": {"HSE06": 1.9, "DD-r²SCAN": 2.18, "HISS": 2.36, "r²SCAN": 1.13}, "its_width_at_0_K_eV": {"HSE06": 0.55, "DD-r²SCAN": 0.56, "HISS": 0.57, "r²SCAN": 0.52}, "absorbed_light_that_frees_the_carrier_eV": {"HSE06": 4.39, "DD-r²SCAN": 4.77, "HISS": 5.02, "r²SCAN": 3.48}, "doubts_on_the_cross_section": "An attractive centre often captures much faster through its hydrogen-like states.", "direct_multiphonon_cross_section_at_300_K_cm²": {"HSE06": 4.3e-21, "DD-r²SCAN": 6.1e-23, "HISS": 6.3e-24, "r²SCAN": 1.1e-16}, "its_range_among_the_hybrids_in_decades": 2.8, "in_HSE06": {"coupling_eV_per_u½Å": 0.02, "coupling_taken_at": "C_O–Sr_Hf(0)", "Sommerfeld_factor_at_300_K": 15.0, "coefficient_at_300_K_cm³_per_s": 2.8e-14, "cross_section_cm²": {"150 K": 3.5e-22, "450 K": 6.1e-20}, "its_activation_energy_near_300_K_eV": 0.15}}, "agreement_between_methods": {"the_level_lies": {"in the gap's upper half": "HSE06, DD-r²SCAN, HISS and r²SCAN"}, "the_lower_barrier_on_the_curves_is": {"the electron's": "HSE06, DD-r²SCAN and HISS", "neither, within 0.05 eV or both too high": "r²SCAN"}, "the_electron's_capture_is": {"inverted": "HSE06, DD-r²SCAN, HISS and r²SCAN"}, "the_hole's_capture_is": {"inverted": "HSE06, DD-r²SCAN, HISS and r²SCAN"}, "range_of_λ_among_the_hybrids_as_percent_of_its_mean": 7}, "atoms_in_HSE06": {"orbital_that_takes_the_carrier": "By Löwdin's projections at x = 0.5 and one k-point, which can make like atoms differ, it has 61% on C1 (mostly p), 8% on O1 (mostly p) and 6% on Hf1 (mostly d), and 1% on the half of the atoms that is furthest from the defect.", "bonds_and_near_distances_that_change_most_Å_from_0_to_-1": ["Hf4–C1 3.185 → 3.031", "O1–C1 1.326 → 1.460", "Hf1–O1 2.350 → 2.240", "Sr1–C1 2.972 → 2.863", "Hf3–C1 3.008 → 3.110", "Hf4–O1 2.304 → 2.210"], "columns": "atom | place at x = 0, in Å from the defect's middle | move to x = 1, in Å | moments at x = 0 and 1, in μB | Bader charges likewise", "nearest_atoms": ["C1 | 0.40 -0.40 1.37 | -0.12 0.11 -0.03 | 0.00 0.57 | 0.01 -0.57", "Sr1 | -0.40 0.40 -1.37 | -0.02 -0.01 0.03 | 0.00 0.02 | 1.59 1.58", "O1 | 0.19 -0.72 2.64 | -0.07 -0.11 0.05 | 0.00 0.09 | -1.32 -1.28", "Hf1 | -1.11 -1.99 1.16 | 0.04 0.04 0.01 | 0.00 0.07 | 2.61 2.59", "O2 | 0.76 -1.40 -2.12 | 0.01 0.01 -0.01 | 0.00 0.00 | -1.35 -1.35", "O3 | 1.55 1.49 -0.96 | 0.00 -0.04 -0.02 | 0.00 0.00 | -1.35 -1.35", "Hf2 | 2.24 0.87 0.84 | -0.09 -0.02 0.02 | 0.00 0.05 | 2.67 2.66", "O4 | -1.20 1.94 -2.94 | 0.00 0.00 0.01 | 0.00 0.00 | -1.40 -1.40", "O5 | -1.67 2.01 -0.12 | 0.00 0.02 0.00 | 0.00 0.01 | -1.39 -1.39", "O6 | -2.15 -0.92 -0.29 | -0.03 -0.01 -0.01 | 0.00 0.01 | -1.40 -1.41", "O7 | 0.82 -2.81 1.44 | -0.02 -0.13 0.05 | 0.00 0.03 | -1.36 -1.37", "O8 | -1.65 -0.81 -3.14 | 0.00 0.00 0.00 | 0.00 0.00 | -1.40 -1.40", "O9 | 2.81 -0.70 2.20 | -0.02 -0.01 0.00 | 0.00 0.01 | -1.39 -1.40", "O10 | 0.83 2.22 1.52 | 0.07 0.16 -0.04 | 0.00 0.03 | -1.35 -1.35", "Hf3 | 1.70 -2.26 3.35 | -0.04 0.00 -0.03 | 0.00 0.02 | 2.75 2.76", "Hf4 | -1.39 0.43 3.87 | 0.05 -0.04 -0.06 | 0.00 0.03 | 2.77 2.77"]}, "curves_in_HSE06": {"columns": "x | Q in u½Å | the cell's energy in eV above its own minimum, of C_O–Sr_Hf(0) | of C_O–Sr_Hf(-1). Brackets mark a point that the curve leaves out, as one charge's electrons are changing their state there or before it, and a dash one that wasn't obtained.", "points": ["-1.60 | -4.33 | 2.584 | –", "-1.17 | -3.16 | 1.393 | (4.105)", "-0.76 | -2.06 | 0.600 | 2.902", "-0.37 | -1.01 | 0.143 | 1.791", "0.00 | 0.00 | 0.000 | 0.953", "0.25 | 0.68 | 0.063 | 0.534", "0.50 | 1.35 | 0.251 | 0.236", "0.75 | 2.03 | 0.556 | 0.059", "1.00 | 2.71 | 0.971 | 0.000", "1.39 | 3.75 | 1.805 | 0.135", "1.82 | 4.92 | 2.965 | 0.590", "2.27 | 6.14 | 4.362 | 1.388", "2.76 | 7.47 | (5.953) | 2.584"]}, "host_crystal": {"primitive_cell_Å": ["5.1136 0.0000 -0.0068", "0.0000 5.1816 0.0000", "-0.8647 0.0000 5.2237"], "supercell_matrix": [[-1, 2, -1], [1, 2, 1], [2, -1, -1]], "nearest_image_Å": 12.4, "means_over_directions_in_r²SCAN": {"optical_permittivity": 4.55, "static_permittivity": 17.6, "mean_longitudinal_optical_phonon_meV": 83}, "masses_of_one_band_and_valley_in_HSE06": {"electron": {"density_of_states": 1.6, "harmonic_mean": 1.3}, "hole": {"density_of_states": 3.1, "harmonic_mean": 2.7}}}, "notes_on_the_results": {"notes_with_values_in_HSE06_unless_they_name_another_method": ["This C_O–Sr_Hf(0) lies 0.07 eV above the lowest that was found at that charge, and so is metastable. The level between the two charges' lowest states is at 3.23 eV from the valence band's edge.", "C_O–Sr_Hf(0) is never the lowest charge (a negative U), by at least 0.10 eV: +1 and -1 are equal at 3.33 eV from the valence band's edge.", "At its own structure C_O–Sr_Hf(0) has a lower electronic state than the one whose values are given: by 0.06 eV in DD-r²SCAN (net spin 0 μB), 0.02 eV in HISS (net spin 0 μB) and 0.04 eV in r²SCAN (net spin 0 μB).", "At the other charge's structure C_O–Sr_Hf(0) has a lower electronic state than the one whose values are given: by 0.09 eV in HSE06 (net spin 0 μB), 0.20 eV in DD-r²SCAN (net spin 0 μB), 0.13 eV in HISS (net spin 0 μB) and 0.15 eV in r²SCAN (net spin 0 μB)."]}, "run_times": ["HSE06 relaxation and search for lower electronic states in our DFT code, 4 runs (144 atoms): 31 to 60 s each on one H100.", "HSE06 in our DFT code: both charges' relaxations, the points of both curves, and the searches for lower electronic states (144 atoms): 280 s on one H100.", "HSE06 relaxation of the perfect supercell, and band edges in the primitive cell, in our DFT code (144 atoms): 19 s on one H200.", "HSE06 electron–phonon couplings with the band edges in our DFT code (144 atoms): 182 s on one H100.", "DD-r²SCAN in our DFT code: both charges' relaxations, the points of both curves, and the searches for lower electronic states (144 atoms): 498 s on one H100.", "DD-r²SCAN relaxation of the perfect supercell, and band edges in the primitive cell, in our DFT code (144 atoms): 17 s on one H200.", "HISS in our DFT code: both charges' relaxations, the points of both curves, and the searches for lower electronic states (144 atoms): 510 s on one H100.", "HISS relaxation of the perfect supercell, and band edges in the primitive cell, in our DFT code (144 atoms): 49 s on one H200.", "r²SCAN in our DFT code: both charges' relaxations, the points of both curves, and the searches for lower electronic states (144 atoms): 2,934 s on 32 vCPUs (AMD EPYC 9755).", "r²SCAN relaxation of the perfect supercell, and band edges in the primitive cell, in our DFT code (144 atoms): 20 s on 32 vCPUs (AMD EPYC)."]}